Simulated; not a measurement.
{"material": "amorphous Si₅₁Sr₃₄Al₁₅ oxide", "family": "silicate glasses and oxynitrides", "design": {"base": "Si", "second": "Sr", "second_percent": 34, "third": "Al", "third_percent": 15, "fourth": null, "fourth_percent": 0, "nitrogen": 0}, "nominal_atomic_percent": {"Al": 5.8, "O": 61.32, "Si": 19.73, "Sr": 13.15}, "method": "The learned potential PET-MAD-S 1.6 cooled 6 melts of about 102 atoms (starting temperature 4000 to 4200 K) at 87 to 93 K/ps, with its pressure corrected to DFT's, to 45% of their starting temperature, and then to 300 K in a few ps. r²SCAN+rVV10 then relaxed each glass's atoms and volume at 0 K. Springs kept the hot anions from pairing. So fast a quench leaves more disorder than a real glass has, and the composition may really crystallise or unmix. VASP then calculated the cells in r²SCAN+rVV10 at one k-point, without spin. A cell counts as relaxed if no force is over 0.15 eV/Å. A learned potential proposes how the ions follow a strain or a field, and directions in which it slides are pinned. That can leave one cell's modulus a fifth too high. The moduli are Voigt's averages, an upper bound. Neighbours are counted within 1.32 times the cation's usual distance to its three nearest anions, and their means are over the cations. The mean bond length averages each kind of bond's median. The formation energy is from the elements' crystals and molecules, whose runs had their own cutoff and k-meshes, with no correction. The electrons' responses are plain r²SCAN's. The spectrum is of independent electrons on a finer mesh, with the empty bands raised by HSE06's shift. Tauc's line is fitted where α is 30,000 to 200,000 per cm, and no gap is given where it ends well below the cells' lowest transitions. The index is at 633 nm, from ε∞ in a finite field, with that spectrum's dispersion.", "check_against_measurements": {"summary": "Against measurements on dense films and bulk glasses of oxides and oxynitrides, this method's mean error, and its root-mean-square error in a change, were: density 1% low and 5% (45 cases); Young's modulus 18% low and 21% (29 cases); index 1% high and 3% (34 cases); dielectric constant κ 3% low and 37% (76 cases); Tauc gap 13% low and 23% (31 cases, and 1 with no value). Over amorphous materials of all sorts, they were 1% high and 2% for 50 bond lengths, and 1% high and 13% for 53 coordination numbers. No formation energy or thermal conductivity was compared.", "properties": {"density": {"bar": "met", "least_change_taken_as_resolved": "12%"}, "Young's modulus": {"bar": "missed, with an error in a change of 21% (23% among films), against a bar of 11% and 64% for predicting no change", "least_change_taken_as_resolved": "26%"}, "refractive index": {"bar": "missed, with an error in a change of 4.1% among films, against a bar of 3.5% and 19% for predicting no change", "least_change_taken_as_resolved": "7%"}, "dielectric constant κ": {"bar": "missed, with an error in a change of 37% (45% among films), against a bar of 15% and 90% for predicting no change", "least_change_taken_as_resolved": "57%"}, "Tauc gap": {"bar": "missed, with an error in a change of 23%, against a bar of 9% and 39% for predicting no change", "least_change_taken_as_resolved": "26%"}, "mean bond length": {"bar": "missed, with an error in a change of 2.7% among films, against a bar of 2% and 22% for predicting no change", "least_change_taken_as_resolved": "4%"}, "mean coordination number": {"bar": "missed, with an error in a change of 13% (15% among films), against a bar of 10% and 69% for predicting no change", "least_change_taken_as_resolved": "17%"}}}, "density_g_per_cm3": {"mean": 3.281, "standard_error": 0.027, "cells": 6}, "youngs_modulus_gpa": {"mean": 65.206, "standard_error": 3.707, "cells": 5}, "refractive_index": {"mean": 1.613, "standard_error": 0.003, "cells": 4}, "static_dielectric_constant": {"mean": 8.368, "standard_error": 0.214, "cells": 4}, "tauc_gap_ev": {"mean": 6.234, "standard_error": 0.064, "cells": 4}, "mean_coordination": {"mean": 5.021, "standard_error": 0.023, "cells": 6}, "mean_bond_length_angstrom": {"mean": 2.111, "standard_error": 0.009, "cells": 6}, "formation_energy_ev_per_atom": {"mean": -3.179, "standard_error": 0.004, "cells": 6}, "reuss_lower_bound_on_youngs_modulus_gpa": 52.774, "neighbours": {"Al": {"O": {"number": 4.139, "median_distance_angstrom": 1.758}}, "O": {"Al": {"number": 0.398, "median_distance_angstrom": 1.758}, "Si": {"number": 1.286, "median_distance_angstrom": 1.632}, "Sr": {"number": 1.484, "median_distance_angstrom": 2.621}}, "Si": {"O": {"number": 4.008, "median_distance_angstrom": 1.632}}, "Sr": {"O": {"number": 6.938, "median_distance_angstrom": 2.621}}}, "spectrum": {"note": "Near and below the gap it includes the defect states that so fast a quench leaves.", "photon_energy_ev": [5.2, 5.7, 6.2, 6.7, 7.2, 7.7, 8.2, 8.7, 9.2], "epsilon_2": [0.0, 0.006, 0.042, 0.113, 0.23, 0.429, 0.737, 1.115, 1.556]}, "notes_on_the_results": {"remarks": ["Cell 5 gave no elastic constants. They came out unstable, which this method's noise can cause.", "HSE06's highest filled and lowest empty levels at Γ, which may be a defect's, lie 5.46, 5.56, 5.57, 5.77 eV apart in the cells. It puts the six levels on each side of the gap 1.13 eV further apart, on average, than r²SCAN does.", "Tauc's line is fitted to the cells' mean r²SCAN spectrum of independent electrons, raised by that much, where α is 30,000 to 200,000 cm⁻¹. α first reaches 10,000 cm⁻¹ at 6.35 eV and 100,000 cm⁻¹ at 7.85 eV.", "The cells' own indices are 1.620, 1.604, 1.611, 1.616, and those cells' mean density is 3.315 g/cm³."]}, "run_times": ["melt and quench on the learned potential PET-MAD-S 1.6 (with VASP's single points, to correct its pressure), 6 runs (101 to 103 atoms): 5,427 to 7,263 s each on 4 vCPUs (AMD EPYC).", "r²SCAN+rVV10 relaxation in VASP, 6 runs (101 to 103 atoms): 361 to 793 s each on 16 vCPUs (AMD EPYC).", "r²SCAN response to a field in VASP, 4 runs (101 to 103 atoms): 675 to 1,826 s each on 16 vCPUs (AMD EPYC, Intel Xeon).", "r²SCAN+rVV10 force constants in VASP, 4 runs (101 to 103 atoms): 466 to 748 s each on 16 vCPUs (AMD EPYC, Intel Xeon).", "r²SCAN+rVV10 elastic constants in VASP, 5 runs (101 to 103 atoms): 977 to 1,746 s each on 16 vCPUs (AMD EPYC).", "HSE06 levels in VASP, 4 runs (101 to 103 atoms): 162 to 262 s each on 16 vCPUs (AMD EPYC, Intel Xeon).", "r²SCAN optical spectrum in VASP, 4 runs (101 to 103 atoms): 490 to 903 s each on 16 vCPUs (AMD EPYC, Intel Xeon).", "r²SCAN response to a field in VASP (again, by damped steps, as the Born charges had missed their sum rule) (103 atoms): 2,113 s on 16 vCPUs (Intel Xeon).", "r²SCAN+rVV10 elastic constants in VASP, with no result: 1,104 s on 16 vCPUs (AMD EPYC)."]}